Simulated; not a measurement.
{"formula": "Zr2CoP", "space_group": "P2_1/m", "property": "vacancy", "of": {"defect": "P vacancy", "charge": 0}, "method": {"name": "r²SCAN supercell, relaxed in a fixed cell", "program": "dft", "known_error": "In 25 pure metals the vacancy's energy was 0.3 eV from the measured one on average and up to 1.1 eV off; no alloy or metallic compound was checked, and of magnetic compounds only two oxides, whose O vacancies were 0.3 and 0.9 eV too high."}, "notes": ["It is in an antiferromagnetic supercell of 64 atoms that repeats every 10.4 Å.", "In the compound the chemical potential of P is at most its element's, and wherever it is lower, the vacancy costs less by as much.", "The remaining notes are on the crystal's structure and ground state.", "r²SCAN puts the magnetic metals Cr, Fe and Co too low in energy beside many of their compounds, so one that has been made can seem unstable, most of all where that element is among its competing phases."], "caution": "The crystal's structure or ground state is in some doubt; see the notes after the results.", "values": {"formation_energy_with_its_atom_put_in_its_element_eV": 4.44, "the_same_with_no_atom_moved_eV": 4.57, "element_as": "black P (space group Cmce; measured enthalpies usually start from red P or else from white P, which lies higher)", "change_of_net_moment_muB": 0.1}, "structure": {"cell": {"a": 5.245, "b": 3.634, "c": 7.455, "beta": 109.98}, "sites": [["Zr", "2e", 0.2051, 0.25, 0.42], ["Zr", "2e", 0.7247, 0.25, 0.936], ["Co", "2e", 0.1414, 0.25, 0.7889], ["P", "2e", 0.6408, 0.25, 0.2888]], "relaxed_in": "r²SCAN", "starting_structure": "a calculated one from the Materials Project"}, "ground_state": {"method": "r²SCAN", "program": "dft", "energy_above_hull_meV_per_atom": 12, "magnetic_order": "antiferromagnetic"}, "notes_on_the_results": {"notes": ["Relaxing moves the nearest atoms: 2 Co by 0.14 Å inwards; 6 Zr by 0.03 Å outwards on average.", "A learned potential (PET-OMat) gave DFT its first guess, and found no other low minimum by pushing the atoms around this vacancy.", "The remaining notes are on the crystal's structure and ground state.", "DFT often gives a metal weak moments that the real one lacks, so this one's may not be real."]}, "run_times": {"this_property": ["The learned potential PET-OMat, relaxations of a supercell with a vacancy (63 atoms, 1 defect position): 22 s on 16 vCPUs (Intel Xeon).", "r²SCAN relaxation in a fixed cell, 2 runs (18 k-points, spin-polarised, 4 steps): 3.0 min (64 atoms) and 3.8 min (63 atoms) on 16 vCPUs (AMD EPYC).", "r²SCAN single point, 4 runs (spin-polarised): from 14 s (16 atoms, 72 k-points) to 19 min (63 atoms, 150 k-points) on 16 vCPUs (AMD EPYC), summing to 23 min.", "Together these used 8.2 vCPU-hours.", "Its runs, timed or not, include those on the perfect crystal, but not any shared ones behind its element's energy."]}}